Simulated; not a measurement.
{"formula": "PaTc2Al", "space_group": "P4/mmm", "property": "plasma frequency and Fermi velocity", "method": {"name": "r²SCAN", "program": "The DFT code and BoltzTraP2 26.3.1", "known_error": "In our tests on 28 metals, its plasma frequencies missed the measured ones by 13% in the median and were mostly too high, most of all in the magnets Fe and FeSn, at 1.7 and 2.6 times the measured."}, "notes": ["BoltzTraP2 interpolated the bands from 684 irreducible k-points. The sums over the Fermi surface are at 300 K, without spin–orbit coupling. The plasma frequency is Drude's, unscreened. All electrons are taken to have one mean free path λ, which isn't calculated. Correlations that make electrons heavier are left out.", "In reality an actinide's 5f bands are much changed by spin–orbit coupling and by correlation, which are left out, so these figures are only a rough guide wherever those bands reach the Fermi level.", "The remaining notes are on the crystal's structure and ground state.", "Few compounds of Pa have been made, so a missing competing phase is likelier than usual.", "DFT can miss strong correlation in the 5f bands of protactinium, so the real states at the Fermi level may be quite different."], "structure": {"cell": {"a": 4.489, "c": 3.363}, "sites": [["Pa", "1a", 0, 0, 0], ["Tc", "2e", 0, 0.5, 0.5], ["Al", "1c", 0.5, 0.5, 0]], "relaxed_in": "r²SCAN", "starting_structure": "a calculated one from the Open Quantum Materials Database"}, "values": {"plasma_frequency_eV": 5.7, "rms_fermi_velocity_1e5_m_per_s": 5.09, "resistivity_times_mean_free_path_1e-16_ohm_m2": 8.51, "lowest_plasma_frequency_eV": 4.97, "highest_plasma_frequency_eV": 6.92, "resistivity_times_mean_free_path_along_best_axis_1e-16_ohm_m2": 6.32, "resistivity_times_mean_free_path_along_worst_axis_1e-16_ohm_m2": 10.3}, "ground_state": {"method": "r²SCAN", "program": "dft", "energy_above_hull_meV_per_atom": 11, "magnetic_order": "none"}, "notes_on_the_results": {"notes": ["The plasma frequency is 4.97 eV in the ab plane and 6.92 along c, with a root mean square of 5.70. On their own k-mesh, these sums have 0.81 states per eV and atom at the Fermi level.", "The resistivity times λ is 10.3 × 10⁻¹⁶ Ω m² in the ab plane and 6.32 along c, with a harmonic mean of 8.51."]}, "run_times": {"this_property": ["r²SCAN single point with band energies, 5 runs (4 atoms, 576 k-points): from 5 s (bands at 120 k-points) to 17 s (bands at 684 k-points) on 4 vCPUs (Intel Xeon), summing to 56 s.", "BoltzTraP2, band interpolation and Boltzmann transport, 3 runs (4 atoms, 5 bands): from 8 s (120 irreducible k-points) to 9 s (684 irreducible k-points) on 4 vCPUs (Intel Xeon), summing to 26 s.", "Together these used 5.5 vCPU-minutes."]}}